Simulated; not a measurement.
{"formula": "Ag3SeF", "space_group": "P2_1/c", "property": "refractive index and optical absorption", "method": {"name": "r²SCAN by independent particles, moved to HSE06's gap, without excitons, local fields, phonons or spin–orbit coupling", "program": "dft", "known_error": "In our tests on 54 crystals with direct gaps over 1.2 eV, it missed the refractive index measured below the gap by 3% on average, while Abbe numbers were about a quarter too high, and absorption near the edge was often only half the measured."}, "notes": ["The onsets share the error of HSE06's gap. In our tests on 80 compounds of Cu or Ag, HSE06 missed the measured gap by 0.35 eV on average, and was usually too narrow.", "The remaining notes are on the crystal's structure and ground state.", "r²SCAN puts Cu's and Ag's filled d levels too high, so such a compound's gap is typically 0.6 to 1.1 eV too narrow, and can close."], "caution": "Some of these results are doubtful; see the notes after them.", "values": {"refractive_index_at_long_wavelengths": 2.97, "electronic_permittivity": 8.84, "refractive_index_at_589_nm": 3.39, "refractive_index_at_589_nm_by_polarisation": {"along c": 3.14, "perpendicular to the bc plane": 3.29, "along b": 3.71}, "birefringence_at_long_wavelengths": 0.255, "birefringence_at_589_nm": 0.577, "abbe_number": null, "onset_of_direct_absorption_at_1_per_μm_eV": 0.82, "onset_above_band_gap_eV": 0.09, "onset_of_direct_absorption_at_10_per_μm_eV": 2.19, "direct_absorption_at_589_nm_per_μm": 8.1, "efficiency_of_an_ideal_solar_cell_0.5_μm_thick_by_direct_absorption_percent": 21.1}, "structure": {"cell": {"a": 7.549, "b": 5.416, "c": 9.714, "beta": 115.87}, "sites": [["Ag", "4e", 0.0139, 0.0583, 0.3115], ["Ag", "4e", 0.2042, 0.6303, 0.5174], ["Ag", "4e", 0.3802, 0.1856, 0.8539], ["Se", "4e", 0.3272, 0.6864, 0.82], ["F", "4e", 0.1498, 0.2183, 0.5672]], "relaxed_in": "r²SCAN", "starting_structure": "a calculated one from the Alexandria database"}, "ground_state": {"method": "r²SCAN", "program": "dft", "energy_above_hull_meV_per_atom": 0, "magnetic_order": "none"}, "notes_on_the_results": {"notes": ["Every transition is moved up by 0.49 eV, which makes the least direct gap 0.81 eV, as in HSE06. The band gap in HSE06 is 0.73 eV, and without phonons nothing is absorbed between the two.", "The transition across r²SCAN's least direct gap, at Γ, is allowed: its Kane energy 2|p|²/m is 1.39 eV, as a mean over polarisations.", "Some polarisation reaches 1 per μm at 0.81 eV, and at 1.52 eV all of them do, a spread of 0.70 eV. The first polarisation lies at 16° from c and the last at 13° from a, 87° apart.", "Up to 8 eV, the mean ε₂, smoothed by 0.1 eV, has peaks of 1.6 at 1.0 eV and 10 at 3.6 eV.", "Light of 589 nm lies above the direct gap, so the index there is the real part of a complex one, which we haven't tested and which can change fast with the wavelength. The mean index rises by 0.0527 from 656 to 486 nm, for an Abbe number of 45.4, which doesn't count, since the crystal absorbs at or near those wavelengths.", "Sunlight (AM1.5G) offers 59.0 mA/cm² above the band gap of 0.73 eV, of which a film 500 nm thick on a mirror, with no reflection at its front, absorbs 51.1 by direct transitions. With only the radiative loss of a perfect absorber with that gap, a film's efficiency would be 21.1%. That is as uncertain as the absorption near the edge.", "The shift exceeds the gap that it corrects, so the strength of the absorption near the edge is uncertain."]}, "run_times": {"this_property": ["HSE06 single point with band energies, 2 runs (20 atoms, 50 k-points): 75 s (bands at 6 k-points) and 97 s (bands at 7 k-points) on 16 vCPUs (AMD EPYC).", "HSE06 single point (20 atoms, 50 k-points): 72 s on 16 vCPUs (AMD EPYC).", "r²SCAN single point with independent-particle optics (20 atoms, 96 k-points, 231 bands, k·p interpolation between the k-points): 54 s on 16 vCPUs (AMD EPYC).", "r²SCAN single point with independent-particle optics (20 atoms, 96 k-points, 1 k-point for the optics, 24 empty bands): 20 s on 16 vCPUs (AMD EPYC).", "Together these used 85 vCPU-minutes."]}}